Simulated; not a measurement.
{"material": "amorphous Bi₅₉Hf₂₂Nb₁₉ oxide", "family": "optical oxide films and glasses", "design": {"base": "Bi", "second": "Hf", "second_percent": 22, "third": "Nb", "third_percent": 19, "fourth": null, "fourth_percent": 0}, "nominal_atomic_percent": {"Bi": 21.07, "Hf": 7.86, "Nb": 6.79, "O": 64.29}, "method": "One cell of this glass, which learned potentials quenched from the melt and DFT then relaxed. One cell's values scatter about the glass's. Springs kept the hot anions from pairing. So fast a quench leaves more disorder than a real glass has, and the composition may really crystallise or unmix. VASP then calculated the cells in r²SCAN+rVV10 at one k-point, without spin. A cell counts as relaxed if no force is over 0.15 eV/Å. A learned potential proposes how the ions follow a strain or a field, and directions in which it slides are pinned. That can leave one cell's modulus a fifth too high. The moduli are Voigt's averages, an upper bound. Neighbours are counted within 1.32 times the cation's usual distance to its three nearest anions, and their means are over the cations. The mean bond length averages each kind of bond's median. The formation energy is from the elements' crystals and molecules, whose runs had their own cutoff and k-meshes, with no correction. The electrons' responses are plain r²SCAN's. ε∞ and the Born charges are from our DFT code, by perturbation theory on a 3×3×3 mesh, and the ions' part of κ from its r²SCAN+rVV10 forces at one k-point. For the charges and the ions' part, our DFT code first relaxed each cell's atoms and volume again, in r²SCAN+rVV10. ε∞, the other values and any relaxed structure shown are of the cells as VASP had relaxed them. The spectrum is VASP's, of independent electrons on a 2×2×2 mesh, with the empty bands raised by HSE06's shift. Tauc's line is fitted where α is 30,000 to 200,000 per cm, and no gap is given where it ends well below the cells' lowest transitions. The index is at 633 nm, from our DFT code's ε∞, with that spectrum's dispersion.", "check_against_measurements": {"summary": "Against measurements on dense films and bulk glasses of oxides and oxynitrides, this method's mean error, and its root-mean-square error in a change, were: density 1% low and 5% (45 cases); Young's modulus 18% low and 21% (29 cases); index 1% high and 3% (34 cases); dielectric constant κ 3% low and 37% (76 cases); Tauc gap 13% low and 23% (31 cases, and 1 with no value). Over amorphous materials of all sorts, they were 1% high and 2% for 50 bond lengths, and 1% high and 13% for 53 coordination numbers. No formation energy or thermal conductivity was compared. Those cases had ε∞, the Born charges and the forces from VASP, so the index and κ with our DFT code's haven't been compared with measurements.", "properties": {"density": {"bar": "met", "least_change_taken_as_resolved": "12%"}, "Young's modulus": {"bar": "missed, with an error in a change of 21% (23% among films), against a bar of 11% and 64% for predicting no change", "least_change_taken_as_resolved": "26%"}, "refractive index": {"bar": "missed, with an error in a change of 4.1% among films, against a bar of 3.5% and 19% for predicting no change", "least_change_taken_as_resolved": "7%"}, "dielectric constant κ": {"bar": "missed, with an error in a change of 37% (45% among films), against a bar of 15% and 90% for predicting no change", "least_change_taken_as_resolved": "57%"}, "Tauc gap": {"bar": "missed, with an error in a change of 23%, against a bar of 9% and 39% for predicting no change", "least_change_taken_as_resolved": "26%"}, "mean bond length": {"bar": "missed, with an error in a change of 2.7% among films, against a bar of 2% and 22% for predicting no change", "least_change_taken_as_resolved": "4%"}, "mean coordination number": {"bar": "missed, with an error in a change of 13% (15% among films), against a bar of 10% and 69% for predicting no change", "least_change_taken_as_resolved": "17%"}}}, "atoms_in_the_cell": {"Bi": 21, "Hf": 8, "Nb": 7, "O": 65}, "density_g_per_cm3": 7.907, "youngs_modulus_gpa": 64.504, "mean_coordination": 5.722, "mean_bond_length_angstrom": 2.197, "formation_energy_ev_per_atom": -2.29, "static_dielectric_constant": 27.026, "refractive_index": 2.286, "tauc_gap_ev": 3.806, "bulk_modulus_gpa": 52.641, "shear_modulus_gpa": 24.89, "electronic_dielectric_constant": 4.926, "hse06_gap_between_levels_at_gamma_ev": 3.609, "failures": [], "structure_from_the_learned_potential": {"cubic_cell_side_angstrom": 11.703, "positions_angstrom": {"Bi": [[3.172, 5.792, 4.929], [11.149, 8.525, 6.732], [0.522, 2.478, 4.885], [6.228, 8.567, 7.464], [3.282, 5.719, 10.968], [11.206, 10.235, 3.042], [2.739, 0.393, 2.625], [6.094, 0.765, 7.929], [9.48, 11.645, 6.284], [4.477, 3.185, 1.386], [0.57, 5.038, 2.592], [6.383, 4.393, 8.478], [8.223, 3.824, 4.772], [2.572, 3.569, 8.38], [6.659, 0.228, 3.825], [8.205, 8.766, 4.299], [1.189, 2.926, 11.539], [9.792, 1.665, 2.418], [11.306, 6.148, 10.267], [0.89, 11.511, 8.742], [3.46, 10.072, 6.222]], "Hf": [[5.376, 9.071, 1.679], [9.153, 1.714, 9.185], [3.928, 1.279, 10.495], [10.319, 11.043, 11.228], [1.925, 8.997, 11.206], [4.76, 9.841, 10.211], [7.0, 0.331, 0.041], [6.983, 6.665, 10.75]], "Nb": [[2.592, 8.586, 2.932], [10.513, 3.833, 7.406], [8.887, 8.622, 0.827], [9.028, 5.447, 1.312], [4.191, 2.701, 4.897], [8.555, 6.273, 7.018], [2.383, 7.506, 7.998]], "O": [[1.907, 1.732, 9.777], [8.753, 6.152, 5.217], [8.384, 10.239, 11.549], [10.11, 3.535, 9.241], [1.84, 9.454, 7.305], [8.321, 4.187, 7.062], [6.605, 9.714, 3.104], [1.868, 6.634, 6.404], [10.933, 0.04, 1.216], [0.649, 3.512, 7.209], [4.825, 10.335, 8.088], [7.433, 5.145, 0.462], [5.755, 0.081, 9.949], [10.282, 9.441, 4.937], [4.327, 1.975, 8.634], [2.058, 9.458, 4.461], [3.912, 8.662, 0.167], [3.921, 10.363, 2.603], [3.412, 3.502, 10.871], [7.558, 0.599, 1.912], [10.885, 0.628, 9.723], [9.036, 4.187, 2.682], [10.604, 9.108, 0.345], [6.139, 8.285, 9.599], [0.076, 2.833, 2.792], [1.177, 7.186, 11.362], [8.407, 1.63, 4.302], [7.886, 5.773, 9.169], [1.626, 9.362, 1.504], [1.655, 4.336, 4.342], [5.443, 5.454, 10.358], [10.292, 3.699, 5.346], [7.226, 2.448, 9.062], [6.848, 8.016, 0.686], [0.694, 7.553, 8.725], [10.918, 10.437, 7.579], [9.073, 7.102, 2.228], [2.937, 1.626, 0.78], [3.595, 3.914, 6.265], [5.7, 10.503, 0.3], [2.689, 1.449, 4.85], [7.662, 10.605, 5.37], [8.988, 8.12, 7.252], [10.864, 0.445, 3.901], [4.458, 1.619, 2.961], [3.184, 11.084, 10.555], [10.069, 1.886, 7.317], [5.72, 1.992, 5.587], [4.573, 4.106, 3.742], [0.505, 10.253, 10.394], [3.148, 5.905, 8.791], [10.654, 4.977, 0.454], [8.296, 0.119, 8.144], [10.416, 5.756, 7.587], [4.164, 8.112, 6.711], [2.105, 4.402, 1.303], [1.818, 6.896, 3.292], [9.007, 7.08, 11.343], [5.534, 1.789, 0.104], [3.145, 8.587, 9.53], [6.594, 6.456, 7.015], [9.174, 9.673, 2.56], [4.304, 7.802, 2.905], [1.184, 4.66, 10.165], [8.821, 0.978, 11.079]]}}, "structure_relaxed_by_dft": {"cubic_cell_side_angstrom": 11.639, "positions_angstrom": {"Bi": [[3.183, 5.792, 4.885], [11.101, 8.44, 6.725], [0.537, 2.435, 4.849], [6.209, 8.53, 7.404], [3.139, 5.711, 10.964], [11.179, 10.162, 3.014], [2.726, 0.409, 2.65], [6.08, 0.768, 7.868], [9.402, 11.563, 6.229], [4.442, 3.225, 1.364], [0.535, 5.015, 2.6], [6.259, 4.367, 8.44], [8.142, 3.758, 4.764], [2.574, 3.557, 8.348], [6.585, 0.176, 3.827], [8.195, 8.649, 4.278], [1.142, 2.881, 11.491], [9.734, 1.638, 2.413], [11.199, 6.114, 10.19], [0.858, 11.48, 8.624], [3.435, 10.072, 6.171]], "Hf": [[5.364, 8.983, 1.668], [9.099, 1.751, 9.153], [3.884, 1.266, 10.451], [10.273, 10.993, 11.144], [1.905, 8.996, 11.126], [4.751, 9.774, 10.152], [6.962, 0.333, 0.036], [6.942, 6.592, 10.685]], "Nb": [[2.595, 8.558, 2.892], [10.478, 3.812, 7.349], [8.847, 8.574, 0.807], [8.983, 5.395, 1.309], [4.21, 2.735, 4.872], [8.476, 6.21, 6.98], [2.384, 7.471, 7.942]], "O": [[1.879, 1.702, 9.722], [8.659, 6.073, 5.163], [8.344, 10.186, 11.454], [10.09, 3.558, 9.208], [1.795, 9.46, 7.265], [8.287, 4.127, 7.021], [6.594, 9.64, 3.084], [1.808, 6.628, 6.357], [10.9, 0.03, 1.211], [0.673, 3.484, 7.139], [4.804, 10.287, 8.04], [7.373, 5.086, 0.478], [5.715, 0.077, 9.901], [10.219, 9.391, 4.907], [4.291, 1.963, 8.58], [2.043, 9.436, 4.424], [3.88, 8.577, 0.193], [3.936, 10.305, 2.6], [3.376, 3.455, 10.814], [7.506, 0.577, 1.923], [10.824, 0.675, 9.674], [9.0, 4.116, 2.662], [10.57, 9.033, 0.305], [6.136, 8.247, 9.563], [0.115, 2.787, 2.726], [1.192, 7.141, 11.293], [8.379, 1.534, 4.323], [7.837, 5.737, 9.086], [1.614, 9.38, 1.478], [1.7, 4.284, 4.295], [5.408, 5.389, 10.286], [10.259, 3.668, 5.29], [7.156, 2.448, 9.052], [6.83, 7.94, 0.68], [0.679, 7.578, 8.684], [10.811, 10.363, 7.576], [9.017, 7.053, 2.231], [2.892, 1.615, 0.793], [3.624, 3.954, 6.244], [5.685, 10.422, 0.304], [2.737, 1.431, 4.883], [7.564, 10.478, 5.406], [8.881, 8.069, 7.186], [10.862, 0.446, 3.911], [4.452, 1.657, 2.956], [3.149, 10.995, 10.543], [10.022, 1.878, 7.282], [5.766, 2.075, 5.555], [4.59, 4.149, 3.711], [0.49, 10.228, 10.3], [3.126, 5.886, 8.737], [10.623, 4.93, 0.459], [8.244, 0.126, 8.142], [10.359, 5.745, 7.536], [4.102, 8.077, 6.665], [2.081, 4.423, 1.261], [1.785, 6.884, 3.234], [8.98, 7.005, 11.268], [5.489, 1.779, 0.117], [3.146, 8.541, 9.48], [6.512, 6.398, 6.96], [9.134, 9.628, 2.516], [4.292, 7.729, 2.917], [1.188, 4.644, 10.1], [8.789, 1.011, 11.054]]}}, "run_times": ["r²SCAN response to a field in our DFT code, 8 runs (100 to 101 atoms): 37 to 49 s each on one H100.", "r²SCAN+rVV10 relaxation in our DFT code, 4 runs (100 to 101 atoms): 85 to 472 s each on 8 vCPUs (AMD EPYC, Intel Xeon).", "r²SCAN+rVV10 force constants in our DFT code, along moves proposed by the learned potential PET-MAD-S 1.6, 4 runs (100 to 101 atoms): 167 to 619 s each on 8 vCPUs (AMD EPYC, Intel Xeon)."]}